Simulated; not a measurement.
{"formula": "Ca8Rh2Zn", "space_group": "Cm", "property": "Bader charges", "method": {"name": "r²SCAN, with Bader's analysis of the density", "program": "our DFT code", "known_error": "In our tests on over 100 crystals, our DFT code's and VASP's mean charges of an element differed by 0.01 e in the median, and by about 0.3 e at most, in perchlorates, where our DFT code's match a calculation with all the electrons."}, "notes": ["Sites are numbered by element in the order of the structure's list, and are given only where an element's atoms differ by 0.05 e or more.", "A Bader charge is not an oxidation state: in a salt it's usually smaller, and in an alloy it also counts how the atoms share the space.", "Our own script averages the atoms' charges, and gives any maximum of the density on a bond between two like atoms of a non-metal or metalloid to those atoms.", "Electrons between the atoms, as in an electride, count as an atom's unless the density has a maximum there."], "values": {"mean_charges_e": {"Ca": 1.11, "Rh": -3.31, "Zn": -2.28}, "charges_of_unlike_sites_e": {"Ca1": 1.13, "Ca2": 1.14, "Ca3": 1.18, "Ca4": 1.08, "Ca5": 1.07}, "mean_basin_volumes_Å3": {"Ca": 19.7, "Rh": 58.9, "Zn": 57.9}}, "structure": {"cell": {"a": 8.883, "b": 13.118, "c": 5.926, "beta": 104.94}, "sites": [["Ca", "2a", 0, 0, 0], ["Ca", "2a", 0.2463, 0, 0.5894], ["Ca", "4b", 0.1196, 0.2638, 0.7888], ["Ca", "4b", 0.3204, 0.3645, 0.3739], ["Ca", "4b", 0.4206, 0.1362, 0.2009], ["Rh", "4b", 0.1215, 0.1858, 0.2916], ["Zn", "2a", 0.6189, 0, 0.9088]], "relaxed_in": "r²SCAN", "starting_structure": "a calculated one from the Alexandria database"}, "ground_state": {"method": "r²SCAN", "program": "our DFT code", "energy_above_hull_meV_per_atom": 68, "magnetic_order": "none"}, "run_times": {"this_property": ["Our DFT code, r²SCAN single point with Bader charges (11 atoms, 324 k-points): 33 s on 16 vCPUs (Intel Xeon)."]}}